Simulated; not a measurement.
{"formula": "Ba2Pd3AuBi4", "space_group": "P-4m2", "property": "relaxed structure and formation energy", "method": {"name": "r²SCAN+rVV10", "program": "dft"}, "notes": ["A learned potential took the relaxation's first steps, and DFT finished it. No distortion of lower symmetry was looked for, except any that an order of spins or orbitals brings, so the crystal may be unstable against one.", "The values with spin–orbit coupling rest on a further run, with no atom moved. All the others leave it out. In our tests on four compounds of Pb, formation energies lay 0.12 eV per atom below measured enthalpies on average without the coupling, and 0.03 below with it.", "The hull is built from a list of measured and predicted phases of these elements, in the same method. Most of those were relaxed by a learned potential and then loosely by DFT, which in a few left the potential's cell as it was.", "In our tests the cohesive energies of 22 transition metals missed by 0.4 eV per atom on average, and a compound carries its elements' errors in proportion.", "Without spin–orbit coupling, which lowers free atoms of Tl, Pb, Bi and Po, the cohesive energy is too high.", "The states at the Fermi level are averaged over about 0.1 eV.", "A label such as Pd1 counts that element's sites, in the structure's order.", "The formation energy is relative to bcc Ba, fcc Pd (ferromagnetic in r²SCAN+rVV10, unlike the real metal; the moments lower that metal by about 10 meV per Pd atom), fcc Au and rhombohedral Bi.", "Our list of phases has no other structure of this formula, so none was compared."], "values": {"formation_energy_eV_per_atom": -0.671, "energy_above_hull_meV_per_atom": 18, "cohesive_energy_eV_per_atom": 3.85, "band_gap_eV": 0.0, "states_at_fermi_level_per_eV_per_atom": 0.46, "unenhanced_sommerfeld_coefficient_mJ_per_K2_per_mol_of_atoms": 1.08, "density_g_per_cm3": 10.18, "volume_Å3_per_atom": 26.55, "magnetic_order": "none", "formation_energy_with_spin_orbit_eV_per_atom": -0.637, "band_gap_with_spin_orbit_eV": 0.0, "states_at_fermi_level_with_spin_orbit_per_eV_per_atom": 0.43, "dimensions_of_bonding": 3, "is_polar": false, "nearest_neighbours_Å": {"Pd–Bi": 2.73, "Au–Bi": 2.84, "Ba–Pd": 3.61}, "neighbours": {"Ba": "6 Pd (2 at 3.61 and 4 at 3.79 Å), 2 Au at 3.61 Å and 8 Bi (4 at 3.68 and 4 at 3.76 Å) [1 more Bi at 4.07 Å]", "Pd1": "4 Bi at 2.84 Å, 4 Au at 3.48 Å and 4 Ba at 3.61 Å", "Pd2": "5 Bi (1 at 2.73 and 4 at 2.79 Å) and 4 Ba at 3.79 Å", "Au": "4 Bi at 2.84 Å, 4 Pd at 3.48 Å and 4 Ba at 3.61 Å", "Bi1 and Bi2": "4 Pd at 2.79 Å, 4 Bi at 3.48 Å and 4 Ba at 3.76 Å", "Bi3": "3 Pd (1 at 2.73 and 2 at 2.84 Å), 2 Au at 2.84 Å and 4 Ba at 3.68 Å [1 more Ba at 4.07 Å]"}, "lowest_mixture_of_other_formulas": [{"formula": "BaPd2Bi2", "space_group": "P2_1/m", "share_of_atoms": 0.5, "formation_energy_eV_per_atom": -0.706, "structure_is_from": "the Materials Project"}, {"formula": "BaAuBi", "space_group": "P6_3/mmc", "share_of_atoms": 0.3, "formation_energy_eV_per_atom": -0.918}, {"formula": "PdBi", "space_group": "P6_3/mmc", "share_of_atoms": 0.2, "formation_energy_eV_per_atom": -0.306, "structure_is_from": "the Materials Project"}], "energy_above_that_mixture_meV_per_atom": 18}, "structure": {"cell": {"a": 4.919, "c": 10.97}, "sites": [["Ba", "2g", 0, 0.5, 0.2408], ["Pd", "1a", 0, 0, 0], ["Pd", "2g", 0, 0.5, 0.621], ["Au", "1b", 0.5, 0.5, 0], ["Bi", "1c", 0.5, 0.5, 0.5], ["Bi", "1d", 0, 0, 0.5], ["Bi", "2g", 0, 0.5, 0.8698]], "relaxed_in": "r²SCAN+rVV10", "before_relaxation": {"source": "a calculated one from the Alexandria database", "space_group": "P-4m2", "cell": {"a": 5.003, "c": 11.111}, "sites": [["Ba", "2g", 0, 0.5, 0.2395], ["Pd", "1a", 0, 0, 0], ["Pd", "2g", 0, 0.5, 0.621], ["Au", "1b", 0.5, 0.5, 0], ["Bi", "1c", 0.5, 0.5, 0.5], ["Bi", "1d", 0, 0, 0.5], ["Bi", "2g", 0, 0.5, 0.8701]]}}, "notes_on_the_results": {"notes": ["No lower state came from starting with parallel or opposed spins."], "on_the_method": {"known_error": "On compounds with a large volume per atom in our tests, it missed measured formation enthalpies by 0.06 eV per atom and volumes by 1.7% on average. Its competing phases and elements may have used any of our builds. Put on one zero, their energies agreed within 0.13 meV per atom in nine of ten, but about one magnetic run in fifty ended in another state."}}, "run_times": {"relaxation_and_ground_state": ["The learned potential PET-MAD, first guess at the structure, which DFT may not use (10 atoms): 19 s on 4 vCPUs (AMD EPYC).", "r²SCAN+rVV10 single point, 7 runs (10 atoms): from 15 s (128 k-points, light settings) to 35 s (384 k-points) on 4 vCPUs (AMD EPYC), summing to 2.6 min.", "r²SCAN+rVV10 single point, 4 runs (spin-polarised, light settings): from 11 s (10 atoms, 128 k-points) to 30 s (20 atoms, 64 k-points) on 16 vCPUs (AMD EPYC), summing to 86 s.", "r²SCAN+rVV10 relaxation, 2 runs (10 atoms): 13 s (144 k-points, 5 steps) and 18 s (384 k-points, 4 steps) on 16 vCPUs (AMD EPYC).", "r²SCAN+rVV10 single point with band energies (10 atoms, 192 k-points, bands at 104 k-points): 23 s on 16 vCPUs (AMD EPYC).", "r²SCAN+rVV10 single point with density of states (10 atoms, 72 k-points, 576-point k-mesh for the density of states): 13 s on 16 vCPUs (AMD EPYC).", "r²SCAN+rVV10+SOC single point with density of states (10 atoms, 72 k-points, 576-point k-mesh for the density of states): 38 s on 16 vCPUs (AMD EPYC).", "Together these used 63 vCPU-minutes."]}}